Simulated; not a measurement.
{"formula": "HgTe", "space_group": "Fm-3m", "property": "band gap", "method": {"name": "HSE06, without phonons or spin–orbit coupling", "program": "dft", "known_error": "In our tests HSE06 closed several narrow gaps, of up to 0.3 eV, and an optical one of 0.75 eV. A zero can also be false where the real crystal has a lower symmetry."}, "notes": ["The calculation keeps the crystal's symmetry, so it could miss a gap that needs orbitals or charges to order, or atoms to pair.", "The remaining notes are on the crystal's structure and ground state.", "A real form can lie above another if it is made at high pressure or temperature. DFT can also misrank two forms, as r²SCAN puts rutile above anatase, and hcp Co above bcc."], "caution": "The crystal's structure or ground state is in some doubt; see the notes after the results.", "values": {"band_gap_eV": 0.0, "band_gap_with_spin_orbit_eV": null}, "measured": ["Measured on HgTe (zincblende, F-43m): band gap 0.0 eV (298 K, zero-gap, direct).", "Measured on HgTe (F-43m): band gap 0 eV (a semimetal, at an unstated temperature).", "Measured on HgTe (phase not stated): band gap 0.0 eV (zero-gap material)."], "structure": {"cell": {"a": 6.045}, "sites": [["Hg", "4a", 0, 0, 0], ["Te", "4b", 0.5, 0.5, 0.5]], "relaxed_in": "r²SCAN+rVV10", "starting_structure": "a calculated one from the Materials Project"}, "ground_state": {"method": "r²SCAN+rVV10", "program": "dft", "energy_above_hull_meV_per_atom": 94, "band_gap_eV": 0.0, "band_gap_with_spin_orbit_eV": 0.0, "magnetic_order": "none"}, "notes_on_the_results": {"notes": ["HSE06 with spin–orbit coupling wasn't run, since so plain a metal would have no gap with it either.", "The remaining notes are on the crystal's structure and ground state.", "The crystal's relaxation moved far from the starting structure.", "The crystal's relaxation began in space group Cmcm with 4 atoms in the primitive cell, and ended within 0.03 Å of the higher symmetry of space group Fm-3m.", "The crystal lies 94 meV per atom above another structure of this formula, a measured one (COD 1537778) in space group F-43m."]}, "run_times": {"this_property": ["HSE06 single point with band energies (2 atoms, 7×7×7 k-mesh, bands at 4 k-points): 13 s on 16 vCPUs (AMD EPYC)."]}}